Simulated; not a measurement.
{"formula": "Gd3WO6(BO3)", "space_group": "P6_3", "property": "refractive index and optical absorption", "method": {"name": "r²SCAN by independent particles, moved to HSE06's gap, without excitons, local fields, phonons or spin–orbit coupling", "program": "dft", "known_error": "We have no test on magnets, and in our tests on 54 other crystals with direct gaps over 1.2 eV, it missed the refractive index measured below the gap by 3% on average."}, "notes": ["In a magnet one shift for all transitions is crude, and those within an ion's own shell, which colour many such crystals, are missing. If p, d or f levels of W form a band edge, spin–orbit coupling mixes them, which can brighten a weak or forbidden transition, though not one that parity forbids. r²SCAN misplaces the f levels of Gd, so the transitions from or to them are unreliable.", "The onsets share the error of HSE06's gap. In our tests on 35 oxides of early transition metals to which it gave over 4 eV, HSE06's gap was always wider than the measured one, mostly an edge of absorption, by 1.0 eV on average.", "Coordinates of k are in the reciprocal axes of the conventional cell.", "The remaining notes are on the crystal's structure and ground state.", "In a wide-gap oxide of Ti, V, Nb, Ta, Mo or W, the gap in r²SCAN is typically 0 to 15% below the measured edge of absorption, by our tests.", "r²SCAN can choose the wrong magnetic order, or give one to a crystal that really has none."], "caution": "The crystal's structure or ground state is in some doubt; see the notes after the results.", "values": {"refractive_index_at_long_wavelengths": 2.04, "electronic_permittivity": 4.18, "refractive_index_at_589_nm": 2.09, "refractive_index_at_589_nm_by_polarisation": {"across c": 2.07, "along c": 2.11}, "birefringence_at_long_wavelengths": 0.036, "birefringence_at_589_nm": 0.041, "abbe_number": 36, "onset_of_direct_absorption_at_1_per_μm_eV": 5.05, "onset_above_band_gap_eV": 0.23, "onset_of_direct_absorption_at_10_per_μm_eV": 5.44, "direct_absorption_at_589_nm_per_μm": 0, "efficiency_of_an_ideal_solar_cell_0.5_μm_thick_by_direct_absorption_percent": 0.0}, "structure": {"cell": {"a": 8.555, "c": 5.414}, "sites": [["Gd", "6c", 0.083, 0.3583, 0], ["W", "2b", "1/3", "2/3", 0.4585], ["B", "2a", 0, 0, 0.3376], ["O", "6c", 0.0507, 0.1793, 0.3465], ["O", "6c", 0.1353, 0.619, 0.2282], ["O", "6c", 0.1988, 0.7312, 0.6648]], "relaxed_in": "r²SCAN", "starting_structure": "a calculated one from the Materials Project"}, "ground_state": {"method": "r²SCAN", "program": "dft", "energy_above_hull_meV_per_atom": 0, "magnetic_order": "ferrimagnetic", "kind_of_order_is_decided_in_this_method": false}, "notes_on_the_results": {"notes": ["Every transition is moved up by 1.14 eV, which makes the least direct gap 4.89 eV, as in HSE06. The band gap in HSE06 is 4.82 eV, and without phonons nothing is absorbed between the two.", "The transition across r²SCAN's least direct gap, at a point near k = (0.13, 0, 0), is weak: its Kane energy 2|p|²/m is 0.02 eV, as a mean over polarisations (0.01 across c and 0.04 along c). The first transition at that point whose mean Kane energy is 1 eV or more lies 0.58 eV higher.", "The polarisations' onsets lie close together: their spread, from where one reaches 1 per μm to where all do, is 0.07 eV.", "Up to 12 eV, the mean ε₂, smoothed, has peaks of 4.9 at 6.1 eV and 6.0 at 9.6 eV.", "The remaining notes are on the crystal's structure and ground state.", "The magnetic order is undecided, since the lowest states are too close to rank with confidence.", "The gap depends on the order: in r²SCAN and on the same k-points, another state, with opposed spins and no net moment, has a gap that is 0.07 eV wider."]}, "run_times": {"this_property": ["HSE06 single point with band energies (28 atoms, 36 k-points, bands at 8 k-points, spin-polarised): 3.6 min on 16 vCPUs (AMD EPYC).", "r²SCAN single point with independent-particle optics, 2 runs (28 atoms, 252 k-points, spin-polarised): 6.5 min (1 k-point for the optics, 128 empty bands) and 45 min (159 empty bands) on 16 vCPUs (AMD EPYC).", "Together these used 15 vCPU-hours."]}}